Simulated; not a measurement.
{"formula": "RhCu4Zn5", "space_group": "P4/mmm", "property": "optical response and colour of a metal", "method": {"name": "r²SCAN", "program": "dft", "known_error": "In our tests on 21 metals, its reflectance near 633 nm missed the measured one by 4 percentage points in the median, but by 19 to 28 in copper, TiN and AuAl₂, and in an earlier test by 38 in VN."}, "notes": ["The spectrum is that of independent particles, without local fields or spin–orbit coupling. The free electrons' damping isn't calculated, but taken as 0.1 eV. The transitions between bands are smeared by 0.1 eV, and their lifetimes, which would smooth peaks and dips, are left out.", "A reflectance is a flat surface's at normal incidence, and the colour is that of its mirror reflection in daylight. They and ε are means over polarisations. The film is free-standing and has that mean ε, and the sunlight is AM1.5G. The sphere is far smaller than the wavelength, and a value for a range is a mean over photon energy.", "r²SCAN puts the filled d bands of Cu too high, so any transitions from them begin too low, in a true metal by some tenths of an eV.", "The lowest plasmon is taken as the first energy at which ε₁ rises through zero with an ε₂ under 2, or under 5 if that zero is sharp. The strongest peak of energy loss can lie far higher. Over 8 eV ε₁ often grazes zero, so the plasmon can be many eV wide, and another zero could have counted. Its energy hasn't been tested against measurement."], "values": {"unscreened_plasma_energy_of_free_electrons_eV": 7.1, "least_unscreened_plasma_energy_over_polarisations_eV": 5.66, "polarisation_of_plasmon_and_onset": "across c", "lowest_plasmon_eV": 13.5, "interband_onset_eV": null, "reflectance_percent": {"450 nm": 57, "550 nm": 64, "633 nm": 77, "650 nm": 78}, "permittivity_at_633_nm": {"ε1": -14, "ε2": 9.3}, "interband_ε2": {"0.5 eV": 93, "0.75 eV": 59, "1 eV": 34, "1.25 eV": 20, "1.5 eV": 15, "2 eV": 8.5, "3 eV": 6.9, "5 eV": 6.9}, "plasmonic_quality_−ε1/ε2_at_633_nm": 1.5, "colour_CIELAB": {"L*": 85, "a*": 4, "b*": 9, "C*": 10}, "sunlight_absorbed_by_an_opaque_piece_percent": 24, "daylight_through_a_10_nm_film_percent": 37, "width_of_hyperbolic_range_eV": 0.0, "absorption_of_a_small_sphere_in_water_um2_per_um3": {"400 to 700 nm": 26, "700 to 1350 nm": 2.3}, "mean_interband_ε2_from_800_to_2500_nm": 40}, "structure": {"cell": {"a": 2.979, "c": 14.23}, "sites": [["Rh", "1a", 0, 0, 0], ["Cu", "2g", 0, 0, 0.2033], ["Cu", "2g", 0, 0, 0.4006], ["Zn", "1d", 0.5, 0.5, 0.5], ["Zn", "2h", 0.5, 0.5, 0.1035], ["Zn", "2h", 0.5, 0.5, 0.3029]], "relaxed_in": "r²SCAN", "starting_structure": "a calculated one from the Alexandria database"}, "ground_state": {"method": "r²SCAN", "program": "dft", "energy_above_hull_meV_per_atom": 25, "magnetic_order": "none"}, "notes_on_the_results": {"notes": ["The free electrons' plasma energy is 7.10 eV (7.7 across c and 5.7 along c). The plasmon is given for light polarised across c, where the crystal conducts best. With the transitions between bands, the lowest plasmon lies at 13.50 eV, where that polarisation's ε₁ rises through zero and ε₂, with the free electrons' part, is 1.3.", "Up to 8 eV, the mean ε₂ of the transitions between bands has a local peak of 9.5 at 4.2 eV. For light polarised across c, the ε₂ of the transitions between bands is already over 1 at 0.3 eV, the lowest energy that is looked at, so no onset is given. A clear window, in which it stays under 1 just above the plasmon, is looked for only where the plasmon lies under 5 eV.", "At 633 nm, depending on the polarisation, it reflects 78% across c and 74% along c, a contrast of 4 points.", "Between 0.5 and 5 eV, a small sphere of it in water absorbs with its most prominent peak at 3.04 eV, where its cross-section for each volume is 46 μm² per μm³ and ε is −2.6 + 5.6i. By 5 eV that cross-section has risen further, to 76. The sphere's plasmon needs ε₁ near −3.5 and a small ε₂.", "From 3.78 eV to 4.16 eV, ε₁ is negative for one polarisation and positive for another, and that is the widest of several such stretches. But to count as hyperbolic it has to be larger in size than ε₂ in both, and no such range is 0.05 eV wide. Within that stretch it comes nearest at 4.00 eV, where ε is −1.9 + 9.1i across c and 0.83 + 9.5i along c."]}, "run_times": {"this_property": ["r²SCAN single point with independent-particle optics (10 atoms, 484 k-points, 242-point k-mesh for the optics, 125 bands, k·p interpolation between the k-points): 86 s on 4 vCPUs (AMD EPYC)."]}}